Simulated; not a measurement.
{"fragment": "CH3NH2", "formula": "CH5N", "face": "η₂-CuAl(001)", "about": "Part of a network of reactions for the thermal atomic layer deposition of CuAl on itself. The slab was cut from the crystal at rev-vdW-DF2's lattice (a = 12.064, b = 4.085, c = 6.914 Å), and is 11.3 Å thick, with its lowest 70% of atoms held and Al and Cu outermost. That cell is monoclinic, with β = 124.9°. In rev-vdW-DF2 it had the lowest surface energy of 43 endings of 6 low-index faces that aren't polar, each in its smallest cell, at chemical potentials midway between those of the film's equilibria with its two neighbouring solids. In rev-vdW-DF2's tests of this slab with Cl, CO and an adatom, a finer k-mesh than the energies' moved an energy of adsorption by up to 0.02 eV (1.6%), a wider cell (where the site was the same) by 0.01 eV (1.1%), and more held layers by 0.05 eV (3.6%), where the percentages are of those energies' mean size. The film is taken to be this form of the crystal, though it may grow in another, or be amorphous.", "method": "Plane-wave PAW DFT. rev-vdW-DF2 made the structures and vibrations, from starts that learned potentials proposed, and r²SCAN+rVV10, optB88-vdW and RPBE are single points on those structures. optB88-vdW is close kin to rev-vdW-DF2, so their agreement shows little, and RPBE has no dispersion, so it binds large fragments too weakly. A star marks what is adsorbed. Each fragment is alone in its cell on a clean face, where a film that grows is crowded and rough. Energies are electronic, with no zero-point energy unless they say so. The slab is Al60Cu55, with its lowest 80 atoms held, in a cell of 1.23 nm² by 27.5 Å, with a dipole correction. Its k-mesh is 2×2 shifted for structures and 3×3 shifted for energies, which are extrapolated from a Gaussian smearing of 0.2 eV. Each energy had a search for lower electronic states. rev-vdW-DF2's also tested for a magnet, and the other methods have spin only where it found one. Free molecules and solids were relaxed in rev-vdW-DF2 too, in cells and meshes of their own, and each method has one cutoff for them and the slab. Atoms count as bonded within 1.22 times the sum of their covalent radii plus 0.1 Å, and hollows of different stacking aren't told apart. Wavenumbers are with the slab held still, so by the reduced mass the stretch of a bond to one of its atoms is too low, by up to about half where that atom is much the lighter.", "search": "The learned potential PET-MAD relaxed 40 starts, which were made by docking it at random sites. It then tried 16 changes to the lowest. Another learned potential relaxed 96 more starts. DFT relaxed 4 of the proposed structures.", "known_errors": ["Against 9 binding energies of H, O and small molecules on Ru, Rh and Ir, derived from measurements, the mean absolute error was 0.33 eV (29% of the mean size) in rev-vdW-DF2, 0.49 (43%) in r²SCAN+rVV10, 0.33 (29%) in optB88-vdW and 0.29 (25%) in RPBE. In rev-vdW-DF2, all of them were too strong. RPBE's error is mostly that of NH₃ and two alkanes, which it binds too weakly or not at all. In rev-vdW-DF2, 7 differences between them of over 0.2 eV (0.61 on average) were 25% off, and 100% had the right sign. So rev-vdW-DF2 missed our pass mark (0.2 eV and 25%, with differences under 50% off and 85% right in sign). Trends between faces are barely tested. No measured case had a halogen, a precursor or a large ligand, or was on Mo or a compound.", "A random 75 early fragments were searched again, about three times as hard and from another seed. In rev-vdW-DF2 that found a state over 0.1 eV lower (3% of a mean formation energy) in 6 of them, by at most 0.8 eV. The larger ones among them had had about 50 to 65 starts on PET-MAD, where later ones have 112."], "adsorption_energy_eV": {"reaction": "CH3NH2(g) → CH3NH2*", "rev-vdW-DF2": -1.35, "r²SCAN+rVV10": -1.47, "optB88-vdW": -1.38, "RPBE": -0.79, "range": "0.68 eV, 55% of their mean size (0.12 eV without RPBE)", "signs": "agree"}, "formation_energy_eV": {"reaction": "CH4(g) + NH3(g) → CH3NH2* + H2(g)", "rev-vdW-DF2": -0.31, "r²SCAN+rVV10": -0.32, "optB88-vdW": -0.36, "RPBE": 0.37, "range": "0.73 eV, 215% of their mean size (0.05 eV without RPBE)", "signs": "differ, but only by RPBE's"}, "desorption": {"about": "Whole, by detailed balance with an ideal gas, assuming that every collision sticks with no barrier, on 15 sites a nm². It may react sooner. The adsorbate's atoms vibrate harmonically on a rigid slab, with imaginary modes and those under 50 cm⁻¹ raised to that, which understates the entropy of what is loosely bound.", "°C": [200, 300, 400], "rev-vdW-DF2_zero_point_change_on_adsorbing_eV": 0.08, "free_energy_of_adsorption_at_10_Pa_eV": {"rev-vdW-DF2": [-0.1, 0.14, 0.38], "r²SCAN+rVV10": [-0.22, 0.02, 0.26], "optB88-vdW": [-0.14, 0.11, 0.35], "RPBE": [0.46, 0.7, 0.94]}, "log10_rate_constant_per_s": {"rev-vdW-DF2": [3.1, 5.4, 7.0], "r²SCAN+rVV10": [1.8, 4.3, 6.1], "optB88-vdW": [2.7, 5.1, 6.7], "RPBE": [9.0, 10.3, 11.1], "range": [7.2, 6.0, 5.0], "range_without_RPBE": [1.3, 1.1, 0.9]}}, "in_rev-vdW-DF2": {"bonded": "N to 1 Al", "bonds_to_the_slab_Å": {"N5–Al(s)": [2.06]}, "own_bonds_Å": {"C1–H2": 1.1, "C1–H3": 1.1, "C1–H4": 1.1, "C1–N5": 1.49, "N5–H6": 1.03, "N5–H7": 1.03}, "bader_charge_e": -0.09, "bader_charges_e": {"C1": 0.29, "H2": 0.03, "H3": 0.01, "H4": 0.03, "N5": -1.2, "H6": 0.37, "H7": 0.37}, "work_function_eV": {"clean": 4.09, "with_it": 3.39}, "largest_move_of_a_slab_atom_Å": 0.28, "wavenumbers_cm-1": "58 79 93 194 202 350 595 975 985 1008 1198 1289 1402 1437 1448 1558 2947 3024 3033 3235 3358", "poses_and_their_eV_above_it_on_the_structures_mesh": [["N to 1 Al", 0.0], ["N to 1 Al", 0.04]], "structure_Å": "C1 0.00 0.00 2.89; H2 0.74 0.81 2.92; H3 -0.36 -0.22 3.91; H4 0.49 -0.89 2.47; N5 -1.12 0.40 2.00; H6 -1.79 -0.38 1.91; H7 -1.63 1.19 2.40; Al(s) -0.67 0.94 0.07"}, "run_times": ["a search for a fragment's poses with the learned potential PET-MAD (122 atoms): 249 s on 16 vCPUs (Intel Xeon).", "relaxations with a learned potential, and not DFT (122 atoms): 16 s on one shared H100.", "rev-vdW-DF2 relaxation of a slab, 5 runs (115 to 122 atoms): 84 to 607 s each on 16 vCPUs (AMD EPYC, Intel Xeon).", "rev-vdW-DF2 single point on a slab, with a search for lower electronic states, 3 runs (115 to 122 atoms): 61 to 696 s each on 16 vCPUs (AMD EPYC, Intel Xeon).", "r²SCAN+rVV10 single point on a slab, with a search for lower electronic states, 2 runs (115 to 122 atoms): 171 to 239 s each on 16 vCPUs (AMD EPYC).", "optB88-vdW single point on a slab, with a search for lower electronic states, 2 runs (115 to 122 atoms): 85 to 266 s each on 16 vCPUs (AMD EPYC, Intel Xeon).", "RPBE single point on a slab, with a search for lower electronic states, 2 runs (115 to 122 atoms): 43 to 64 s each on 16 vCPUs (AMD EPYC).", "rev-vdW-DF2 force constants of an adsorbate by finite differences in the DFT code, 2 runs (122 atoms): 563 to 879 s each on 16 vCPUs (AMD EPYC, Intel Xeon)."]}